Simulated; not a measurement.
{"formula": "CaLa3", "space_group": "P4/mmm", "property": "a calculation that gave no result", "of": {"calculation": "magnetocrystalline anisotropy", "settings": {"functional": "r2SCAN", "self-consistent": false}}, "method": {"name": "magnetocrystalline anisotropy, for the crystal as relaxed in r²SCAN", "program": "dft"}, "caution": "The crystal's structure or ground state is in some doubt; see the notes after the results.", "structure": {"cell": {"a": 3.774, "c": 11.063}, "sites": [["Ca", "1a", 0, 0, 0], ["La", "1b", 0, 0, 0.5], ["La", "2h", 0.5, 0.5, 0.2661]], "relaxed_in": "r²SCAN", "starting_structure": "a calculated one from the Alexandria database"}, "ground_state": {"method": "r²SCAN", "program": "dft", "energy_above_hull_meV_per_atom": 21, "magnetic_order": "antiferromagnetic"}, "notes_on_the_results": {"notes": ["The anisotropy is not settled, since the spins' response to spin–orbit coupling could not be solved.", "The remaining notes are on the crystal's structure and ground state.", "Only some starts reach its moments, and DFT often gives such a metal moments that the real one lacks, so this one's may not be real."]}, "run_times": {"this_calculation": ["r²SCAN single point with force-theorem magnetic anisotropy, stopped by an error, 2 runs (8 atoms, 162 k-points, spin-polarised): 1.9 to 3.0 min each on 16 vCPUs (Intel Xeon)."]}}